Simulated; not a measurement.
{"formula": "Sc6RhSe2", "space_group": "P-62m", "property": "magnetic moments under pressure", "method": {"name": "r²SCAN, from cells of slightly less and more volume with the shape and atoms relaxed, at 0 K", "program": "dft", "known_error": "In our tests of r²SCAN on three strongly magnetic metals, the net moment's fall with pressure was within 12% of the measured one in two of them, but three times too small in YFe₂, and in 29 crystals whose d ln m/d ln V was 1 or more, another meta-GGA found no magnetic order in half, and typically differed by a factor of two in the rest."}, "caution": "Some of these results are doubtful; see the notes after them.", "values": {"log_moment_slope_with_log_volume": 1.64, "hydrostatic_bulk_modulus_GPa": 82.2}, "structure": {"cell": {"a": 7.489, "c": 3.706}, "sites": [["Sc", "3f", 0.4001, 0, 0], ["Sc", "3g", 0.7494, 0, 0.5], ["Rh", "1a", 0, 0, 0], ["Se", "2d", "1/3", "2/3", 0.5]], "relaxed_in": "r²SCAN", "starting_structure": "a calculated one from the Alexandria database"}, "ground_state": {"method": "r²SCAN", "program": "dft", "energy_above_hull_meV_per_atom": 83, "magnetic_order": "ferromagnetic", "kind_of_order_is_decided_in_this_method": false}, "notes_on_the_results": {"notes": ["With 2% less and more volume (steps of 0.02 in ln V), and the shape and atoms relaxed, in the same magnetic order, the pressure changes by +1.72 and −1.57 GPa, which is a bulk modulus of 82.2 GPa. Each 1% of volume changes a by 0.31% and c by 0.38%.", "The integral of the spin density's size, which is 0.10 μB per atom, changes by −2.89% when squeezed and by +3.66% when stretched, so d ln m/d ln V is 1.64. The net moment changes by −0.023 and +0.031 μB per formula unit.", "Its elastic constants didn't settle whether the structure is mechanically stable, and these results are for it with its symmetry kept.", "The remaining notes are on the crystal's structure and ground state.", "The magnetic order is undecided, since the lowest states are too close to rank with confidence. DFT often gives a metal weak moments that the real one lacks, so this one's may not be real."]}, "run_times": {"this_property": ["r²SCAN relaxation in a fixed cell, 5 runs (9 atoms, 637 k-points, spin-polarised): from 21 s to 43 s (both of those: 3 steps) on 16 vCPUs (AMD EPYC), summing to 2.6 min."]}}